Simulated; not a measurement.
{"formula": "Ni2NbGa", "space_group": "Fm-3m", "property": "relaxed structure and ground state", "method": {"name": "MS2", "program": "VASP 6.6.1", "in_general": "The crystal is relaxed with density functional theory in VASP, a plane-wave PAW code, using MS2, a meta-GGA functional, with spin. DFT starts from a learned potential's guess (PET-MAD or PET-OMat) where that lies near the starting structure, and from the starting structure too where the guess goes far. A few collinear magnetic orders are tried wherever a moment survives, and the relaxation keeps the starting symmetry unless such an order lowers it. All this is at 0 K, for perfectly ordered crystals, without zero-point energy, spin–orbit coupling, a Hubbard U or long-range dispersion forces. VASP gives the energies, forces and stresses, and our own optimiser moves the atoms and the cell, with the stress corrected for the finite cutoff. In our tests, runs on one structure settled in states up to 0.17 eV per atom apart, and volumes were up to 8% too small."}, "structure": {"cell": {"a": 5.919}, "sites": [["Ni", "8c", 0.25, 0.25, 0.25], ["Nb", "4a", 0, 0, 0], ["Ga", "4b", 0.5, 0.5, 0.5]], "relaxed_in": "MS2", "starting_structure": "a calculated one from the Materials Project", "before_relaxation": {"space_group": "Fm-3m", "cell": {"a": 5.947}, "sites": [["Ni", "8c", 0.25, 0.25, 0.25], ["Nb", "4a", 0, 0, 0], ["Ga", "4b", 0.5, 0.5, 0.5]]}}, "values": {"volume_Å3_per_atom": 12.96, "density_g_per_cm3": 8.97, "formation_energy_eV_per_atom": -0.351, "band_gap_eV": 0.0, "magnetic_order": "none"}, "notes_on_the_results": {"notes": ["Relaxed Ni₂NbGa: space group Fm-3m, 4 atoms in the primitive cell, 12.96 Å³ per atom, 8.97 g/cm³", "Neighbours: Ni has 4 Nb at 2.56 Å, 4 Ga at 2.56 Å and 6 Ni at 2.96 Å. Nb has 8 Ni at 2.56 Å and 6 Ga at 2.96 Å. Ga has 8 Ni at 2.56 Å and 6 Nb at 2.96 Å.", "Formation energy: −0.351 eV per atom, from ferromagnetic fcc Ni (space group Fm-3m), bcc Nb (space group Im-3m) and α-Ga (space group Cmce).", "Magnetism: no moments. No lower state came from starting with parallel spins.", "Band gap (MS2): none, so it is a metal. The density of states at the Fermi level, averaged over about 0.1 eV, is 0.52 per eV per atom."]}, "run_times": {"this_calculation": ["VASP, MS2 single point, 4 runs (4 atoms, light settings): from 70 s (5×5×5 k-mesh, spin-polarised) to 3.7 min (432 k-points, spin-polarised) on 4 vCPUs (AMD EPYC), summing to 9.6 min.", "The learned potential PET-OMat, finite-difference Hessian to precondition DFT's relaxation, 2 runs (4 atoms): 8 s each on 4 vCPUs (Intel Xeon).", "VASP, MS2 relaxation (4 atoms, 7×7×7 k-mesh, 3 steps): 4.3 min on 4 vCPUs (AMD EPYC).", "VASP, MS2 relaxation (4 atoms, 13×13×13 k-mesh, 3 steps): 6.0 min on 16 vCPUs (AMD EPYC).", "VASP, MS2 single point with band energies (4 atoms, 1,024 k-points, bands at 83 k-points): 5.2 min on 4 vCPUs (AMD EPYC).", "Together these used 2.9 vCPU-hours."]}}